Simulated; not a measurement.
{"formula": "K2RhBr2Cl4", "space_group": "I4/mmm", "property": "magnetocrystalline anisotropy and orbital moments", "method": {"name": "r²SCAN with spin–orbit coupling, by second variation with a local stand-in for r²SCAN's exchange–correlation kernel in the spins' response", "program": "dft", "known_error": "On 20 ferromagnetic metals in our tests, given their measured structures and orders, it had the measured easy direction for 15 and the anisotropy constant within a factor of two for 10, but another order can reverse its sign."}, "notes": ["These values belong to the calculated collinear order, which may well not be the real one, and another order would have others.", "The finest k-mesh has 1,728 points, with 133 empty bands and a smearing of 0.1 eV.", "The remaining notes are on the crystal's structure and ground state.", "Without a U, r²SCAN+rVV10 can turn an insulating oxide or halide with moments into a metal.", "r²SCAN+rVV10 can give a metal moments that are too large, or that the real one lacks, and can choose the wrong order."], "caution": "The crystal's structure or ground state is in some doubt; see the notes after the results.", "values": {"anisotropy_constant_MJ_per_m3": null}, "structure": {"cell": {"a": 7.055, "c": 9.364}, "sites": [["K", "4d", 0, 0.5, 0.25], ["Rh", "2a", 0, 0, 0], ["Br", "4e", 0, 0, 0.2612], ["Cl", "8h", 0.2337, 0.2337, 0]], "relaxed_in": "r²SCAN+rVV10", "starting_structure": "a calculated one from the Alexandria database"}, "ground_state": {"method": "r²SCAN+rVV10", "program": "dft", "energy_above_hull_meV_per_atom": 35, "magnetic_order": "ferromagnetic"}, "notes_on_the_results": {"notes": ["None of the figures below is given as a value, since it is an oxide or a halide that comes out as a metal, which is often false and then spoils the anisotropy.", "Spin–orbit coupling is added to the collinear state by second variation. In r²SCAN the spin moments within atomic spheres are Rh 0.50, Br 0.09, Cl 0.03 μB.", "The easiest direction comes out as c. Spins along [1 −1 0] cost 5.69 meV per magnetic atom more, and along [110], the hardest, 5.70. The barrier between the first two is K = 3.91 MJ/m³, to within about 0.50 from the k-points and their smearing. The order has less symmetry than the crystal, and these directions are for one of its domains.", "Orbital moments within atomic spheres, in second variation, with the spins along c and then along [1 −1 0], and positive where parallel to the atom's spin: Rh 0.196 and 0.101; Br 0.069 and 0.007; Cl 0.000 and 0.007 μB.", "The remaining notes are on the crystal's structure and ground state.", "The ground state leaves out spin–orbit coupling, which is strong on Rh, and can change or remove the moments, and with them the order and any gap."]}, "run_times": {"this_property": ["r²SCAN single point with force-theorem magnetic anisotropy, 2 runs (9 atoms, 6×6×6 k-mesh, spin-polarised): 34 s and 2.3 min (12×12×12 k-mesh for the non-self-consistent bands) on 16 vCPUs (Intel Xeon).", "pymatgen, Ewald sums of magnetic dipoles: 1 s on 4 vCPUs (AMD EPYC).", "Together these used 46 vCPU-minutes."]}}